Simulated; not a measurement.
{"formula": "MoO3", "space_group": "Pnma", "property": "relaxed structure and ground state", "method": {"name": "r²SCAN+D4", "program": "dft", "in_general": "The crystal is relaxed with density functional theory in a plane-wave PAW code, using r²SCAN+D4, with spin. That is r²SCAN, a meta-GGA functional, with the D4 correction for dispersion forces. DFT starts from a learned potential's guess (PET-MAD or PET-OMat) where that lies near the starting structure, and from the starting structure too where the guess goes far. A few collinear magnetic orders are tried wherever a moment survives, and the relaxation keeps the starting symmetry unless such an order lowers it. All this is at 0 K, for perfectly ordered crystals, without zero-point energy, spin–orbit coupling or a Hubbard U. D4 adds an attraction between pairs of atoms, whose strength goes by their elements, their numbers of neighbours and their estimated charges, and a term for triples. For many elements the pairs' strength can change abruptly with the number of neighbours, which put steps of up to 40 meV per atom in the energies of their measured crystals as we scaled the cells. Such steps turned up with Be, Na, Mg, K, Ca, Cr, Mn, Fe, Co, Ni, Rb, Sr, Tc, Ru, Pd, In, Sn, Cs, Ba, Eu, Re, Os, Tl and Pb, though seldom with some of them. Smaller ones, of up to about 7 meV per atom, also turned up with some of the other elements, most often Mo and W."}, "values": {"volume_Å3_per_atom": 12.57, "density_g_per_cm3": 4.76, "formation_energy_eV_per_atom": -2.07, "band_gap_eV": 2.34, "least_direct_gap_eV": 3.23, "magnetic_order": "none"}, "structure": {"cell": {"a": 13.993, "b": 3.673, "c": 3.912}, "sites": [["Mo", "4c", 0.1039, 0.25, 0.0777], ["O", "4c", 0.0883, 0.25, 0.5196], ["O", "4c", 0.2224, 0.25, 0.0341], ["O", "4c", 0.4346, 0.25, 0.4999]], "relaxed_in": "r²SCAN+D4", "starting_structure": "a measured one from the Crystallography Open Database", "before_relaxation": {"space_group": "Pnma", "cell": {"a": 13.86, "b": 3.697, "c": 3.962}, "sites": [["Mo", "4c", 0.1013, 0.25, 0.085], ["O", "4c", 0.0881, 0.25, 0.5211], ["O", "4c", 0.2212, 0.25, 0.0348], ["O", "4c", 0.4361, 0.25, 0.5019]]}}, "measured": ["Measured at an unlisted temperature: a = 13.860 Å, b = 3.697 Å and c = 3.962 Å (Sitepu, Powder Diffraction, 2009; COD 9014987). The relaxed volume is 1.0% smaller. In the measured cell, the relaxed fractional coordinates put every atom within 0.05 Å of its measured place."], "notes_on_the_results": {"notes": ["Relaxed MoO₃: space group Pnma, 16 atoms in the primitive cell, 12.57 Å³ per atom, 4.76 g/cm³", "Neighbours: Mo has 6 O (4 at 1.67 to 1.94 and 2 at 2.19 to 2.39 Å) [MoO₆ octahedron, uneven bonds, angles 73 to 105°]. O1 has 2 Mo at 1.74 and 2.19 Å (167° apart). O2 has 1 Mo at 1.67 Å. O3 has 3 Mo (2 at 1.94 and 1 at 2.39 Å, the nearest two 143° apart). The shortest Mo–Mo distance is 3.49 Å.", "The strongest bonds, judged by their lengths, form layers, and the shortest contact between those is O–O at 2.79 Å.", "Formation energy: −2.070 eV per atom, from bcc Mo (space group Im-3m) and O₂ molecules.", "Magnetism: no moments survive from a start with parallel spins.", "Band gap (r²SCAN+D4): 2.34 eV, indirect, from the zone-boundary point k = (0, 0.5, 0.5) to Γ. The least direct gap is 3.23 eV, at Γ. Here k is in the reciprocal axes of the conventional cell."]}, "run_times": {"this_calculation": ["r²SCAN+D4 single point (16 atoms, 50 k-points, spin-polarised): 20 s on 4 vCPUs (AMD EPYC).", "r²SCAN+D4 relaxation (16 atoms, 50 k-points, 13 steps): 59 s on 4 vCPUs (AMD EPYC).", "r²SCAN+D4 relaxation (16 atoms, 196 k-points, 2 steps): 7 s on 16 vCPUs (AMD EPYC).", "r²SCAN+D4 single point with band energies (16 atoms, 50 k-points, bands at 67 k-points): 4 s on 16 vCPUs (AMD EPYC).", "r²SCAN+D4 single point with band energies (16 atoms, 50 k-points, bands at 8 k-points): 6 s on 4 vCPUs (AMD EPYC).", "Together these used 8.6 vCPU-minutes."]}}